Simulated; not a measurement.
{"formula": "Sc4CoSb", "space_group": "C2/c", "property": "plasma frequency and Fermi velocity", "method": {"name": "r²SCAN", "program": "The DFT code and BoltzTraP2 26.3.1", "known_error": "In our tests on 28 metals, its plasma frequencies missed the measured ones by 13% in the median and were mostly too high, most of all in the magnets Fe and FeSn, at 1.7 and 2.6 times the measured."}, "notes": ["BoltzTraP2 interpolated the bands from 4957 irreducible k-points. The sums over the Fermi surface are at 300 K, without spin–orbit coupling. The plasma frequency is Drude's, unscreened. All electrons are taken to have one mean free path λ, which isn't calculated. Correlations that make electrons heavier are left out.", "These are the figures of the magnetic order that is given, and can change much with that order.", "The remaining notes are on the crystal's structure and ground state.", "r²SCAN puts the magnetic metals Cr, Fe and Co too low in energy beside many of their compounds, so one that has been made can seem unstable, most of all where that element is among its competing phases."], "caution": "The crystal's structure or ground state is in some doubt; see the notes after the results.", "values": {"plasma_frequency_eV": 1.44, "rms_fermi_velocity_1e5_m_per_s": 1.87, "resistivity_times_mean_free_path_1e-16_ohm_m2": 48.3, "lowest_plasma_frequency_eV": 0.85, "highest_plasma_frequency_eV": 1.89, "resistivity_times_mean_free_path_along_best_axis_1e-16_ohm_m2": 28.3, "resistivity_times_mean_free_path_along_worst_axis_1e-16_ohm_m2": 127, "spin_polarisation_of_current_percent": -26}, "structure": {"cell": {"a": 8.268, "b": 12.362, "c": 5.571, "beta": 113.39}, "sites": [["Sc", "8f", 0.1082, 0.1657, 0.0672], ["Sc", "8f", 0.2241, 0.4285, 0.3501], ["Co", "4e", 0, 0.0003, 0.25], ["Sb", "4e", 0, 0.6286, 0.25]], "relaxed_in": "r²SCAN", "starting_structure": "a calculated one from the Alexandria database"}, "ground_state": {"method": "r²SCAN", "program": "dft", "energy_above_hull_meV_per_atom": 54, "magnetic_order": "ferromagnetic", "kind_of_order_is_decided_in_this_method": false}, "notes_on_the_results": {"notes": ["The plasma frequency is 1.89 eV at 20° from [10−1], 1.37 at 4° from [101] and 0.85 along b, with a root mean square of 1.44.", "The resistivity times λ is 28.3 × 10⁻¹⁶ Ω m² at 20° from c, 52.6 at 3° from [101] and 127 along b, with a harmonic mean of 48.3.", "The mean plasma frequency is 0.87 eV for the majority spin and 1.14 eV for the minority spin, which add in squares. In these sums the two spins have 0.16 and 0.33 states per eV and atom, with root-mean-square velocities of 2.00 and 1.81 × 10⁵ m/s. With one relaxation time, the current's spin polarisation is 26%, in favour of the minority spin.", "The remaining notes are on the crystal's structure and ground state.", "The magnetic order is undecided, since the lowest states are too close to rank with confidence. DFT often gives a metal weak moments that the real one lacks, so this one's may not be real."]}, "run_times": {"this_property": ["r²SCAN single point with band energies, 18 runs (12 atoms, 320 k-points, spin-polarised): from 65 s (bands at 97 k-points) to 2.2 min (bands at 667 k-points) on 16 vCPUs, summing to 30 min.", "BoltzTraP2, band interpolation and Boltzmann transport, 4 runs (12 atoms, 17 bands): from 6 s (97 irreducible k-points) to 24 s (1,764 irreducible k-points) on 4 vCPUs (AMD EPYC), summing to 46 s.", "BoltzTraP2, band interpolation and Boltzmann transport (12 atoms, 17 bands, 4,957 irreducible k-points): 76 s on 32 vCPUs (AMD EPYC).", "Together these used 8.7 vCPU-hours."]}}